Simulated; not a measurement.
{"formula": "VO", "space_group": "Pmmn", "property": "a U for most anions' p and metals' d shells, and the gap", "method": {"name": "ACBN0, starting from the crystal as relaxed in r²SCAN+U (U = 1 eV on V)", "program": "Octopus 16.4; Quantum ESPRESSO 7.5", "run_in": "PBEsol+U by ACBN0", "as_run": ["Octopus calculated a U, less its J, for each shell below, from its own orbitals and occupations by ACBN0, self-consistently in PBEsol, starting from the ground state's magnetic order, without spin–orbit coupling and with no atom moved."], "by_quantity": ["band gap: PBEsol with ACBN0's U's"], "in_general": "ACBN0 gives most anions' p shells and most metals' filled or filling d shells a U, from their Hartree–Fock energy, self-consistently in PBEsol without spin–orbit coupling. Its orbitals aren't orthogonalised, which can change gaps by 1 eV. A magnet starts from its ground state's order, and its orbitals' states aren't searched. On 67 crystals, four magnetic, our tests missed measured gaps by 0.5 eV on average, and by up to 2.4. Octopus calculates the U's and the bands, and Quantum ESPRESSO checks the gap with the same U's. Our own scripts read the gaps from them.", "caveats": ["Real VO has many of both its V and its O sites empty. This is the ideal structure, with none empty."]}, "notes": ["Octopus calculated a U, less its J, for each shell below, from its own orbitals and occupations by ACBN0, self-consistently in PBEsol, starting from the ground state's magnetic order, without spin–orbit coupling and with no atom moved.", "Hubbard U: V 3d 4.11 and O 2p 8.20 eV. No other shell gets one. A state counts towards a U by its share on that shell, so the U is smaller, often by half, where the shell's band mixes with another.", "The band edges were sought on the k-mesh, and at the ground state's own edges and nearest valleys."], "values": {"band_gap_by_ACBN0_in_eV": 2.94, "mean_U_of_the_most_electronegative_anion's_p_shell_by_ACBN0_in_eV": 8.2}, "structure": {"origin_choice": 2, "cell": {"a": 3.149, "b": 4.299, "c": 2.958}, "sites": [["V", "2a", 0.25, 0.25, 0.2146], ["O", "2b", 0.25, 0.75, 0.2819]], "relaxed_in": "r²SCAN+U (U = 1 eV on V)", "starting_structure": "a calculated one from the Materials Project"}, "notes_on_the_results": {"notes": ["Band gap: those U's give 2.94 eV (Quantum ESPRESSO, which checks it, gives 2.95 eV). In plain PBEsol, on the same structure, the gap is 0.22 eV.", "Moments in those shells, with the ground state's in atomic spheres after them: V 3d 2.72 (2.17) μB."]}, "run_times": {"this_calculation": ["Octopus, PBEsol ACBN0 self-consistent DFT+U ground state with a second run without U (8 atoms, 96 k-points, 20×26×36 real-space grid, spin-polarised): 15 min on 16 vCPUs (AMD EPYC)."]}}